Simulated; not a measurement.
{"material": "amorphous C₅₃H₄₀Si₇ at 1.831 g/cm³", "family": "covalent amorphous films", "design": {"base": "C", "second": "H", "second_percent": 40, "third": "Si", "third_percent": 7, "fourth": null, "fourth_percent": 0, "packing": 76}, "nominal_atomic_percent": {"C": 53.0, "H": 40.0, "Si": 7.0}, "method": "One cell of this glass, which learned potentials quenched from the melt and DFT then relaxed. One cell's values scatter about the glass's. Springs hindered gas molecules from forming while it was hot, and where there is Si they also hinder any O from bonding to C or H. The density is an input. So fast a quench leaves far more dangling bonds than a real film has, and the composition may really crystallise or unmix. VASP then calculated the cells in r²SCAN+rVV10 at one k-point, without spin. A cell counts as relaxed if no force is over 0.15 eV/Å. A learned potential proposes how the ions follow a strain or a field, and directions in which it slides are pinned. That can leave one cell's modulus a fifth too high. The moduli are Voigt's averages, an upper bound. Neighbours are counted within 0.4 Å of the sum of their covalent radii but not across four-membered rings, and their means are over the atoms other than hydrogen. The mean bond length averages each kind of bond's median, and leaves out bonds to hydrogen. The formation energy is from the elements' crystals and molecules, whose runs had their own cutoff and k-meshes, with no correction. The electrons' responses are plain r²SCAN's. The spectrum is of independent electrons on a finer mesh, with the empty bands raised by HSE06's shift. The index is at 633 nm, from ε∞ in a finite field, with that spectrum's dispersion. A defect's absorption can pull a cell's index below √ε∞.", "check_against_measurements": {"summary": "Against measurements on deposited films, at their measured densities, this method's mean error, and its root-mean-square error in a change, were: Young's modulus 15% high and 31% (9 cases, and 4 with no value); index 31% high and 76% (10 cases, and 7 with no value); dielectric constant κ 4% low and 23% (13 cases, and 1 with no value). Over amorphous materials of all sorts, they were 1% high and 2% for 50 bond lengths, and 1% high and 13% for 53 coordination numbers. The index did no better than predicting no change. No formation energy or thermal conductivity was compared.", "properties": {"Young's modulus": {"bar": "missed, with an error in a change of 31%, against a bar of 22% and 143% for predicting no change", "least_change_taken_as_resolved": "37%"}, "dielectric constant κ": {"bar": "missed, with an error in a change of 23%, against a bar of 15% and 40% for predicting no change", "least_change_taken_as_resolved": "27%"}, "mean bond length": {"bar": "missed, with an error in a change of 2.7% among films, against a bar of 2% and 22% for predicting no change", "least_change_taken_as_resolved": "4%"}, "mean coordination number": {"bar": "missed, with an error in a change of 13% (15% among films), against a bar of 10% and 69% for predicting no change", "least_change_taken_as_resolved": "17%"}}, "failed": {"refractive index": "an error in a change of 76%, against a bar of 3.5% and 18% for predicting no change"}}, "atoms_in_the_cell": {"C": 74, "H": 56, "Si": 10}, "density_g_per_cm3": 1.831, "youngs_modulus_gpa": 84.637, "mean_coordination": 3.381, "mean_bond_length_angstrom": 1.58, "formation_energy_ev_per_atom": 0.161, "pressure_gpa": 3.722, "bulk_modulus_gpa": 65.792, "shear_modulus_gpa": 32.918, "hse06_gap_between_levels_at_gamma_ev": 0.318, "failures": ["It gave no response to a field. Its gap in r²SCAN is under 0.25 eV, which is too narrow for a finite field."], "structure_from_the_learned_potential": {"cubic_cell_side_angstrom": 10.36, "positions_angstrom": {"C": [[2.79, 5.424, 4.983], [5.273, 8.557, 2.643], [4.375, 3.589, 4.921], [4.149, 4.945, 5.002], [9.544, 4.876, 1.828], [9.045, 4.58, 7.473], [0.589, 10.142, 3.319], [5.812, 1.234, 8.083], [9.021, 9.272, 9.063], [4.779, 3.714, 0.832], [4.155, 6.794, 7.82], [1.677, 0.279, 2.525], [3.38, 3.394, 0.259], [1.584, 7.106, 10.131], [0.053, 3.633, 2.145], [0.023, 2.566, 6.664], [5.711, 3.025, 4.931], [1.783, 4.487, 5.509], [7.302, 10.119, 2.317], [1.139, 6.667, 3.6], [2.431, 6.628, 4.357], [10.043, 5.923, 0.902], [9.943, 6.41, 8.863], [3.516, 7.797, 1.084], [3.399, 9.372, 5.779], [10.101, 3.919, 6.712], [6.485, 0.763, 1.95], [3.548, 1.295, 4.78], [0.095, 6.267, 6.466], [7.533, 0.261, 6.713], [0.92, 3.015, 1.027], [0.881, 6.625, 0.992], [9.633, 6.866, 5.333], [5.95, 1.813, 5.745], [8.06, 3.854, 8.17], [9.546, 9.565, 7.705], [5.291, 5.889, 4.989], [10.239, 6.883, 3.994], [6.672, 5.268, 4.932], [5.555, 8.706, 0.159], [1.629, 0.724, 6.131], [7.034, 0.568, 7.995], [2.807, 0.351, 5.472], [2.341, 3.507, 1.348], [1.545, 6.825, 2.212], [6.966, 0.888, 5.586], [1.203, 2.102, 6.066], [0.614, 4.886, 6.136], [4.665, 8.793, 5.151], [2.067, 3.081, 5.483], [3.796, 7.886, 8.929], [9.551, 5.906, 7.628], [0.52, 3.482, 9.99], [6.859, 4.233, 8.749], [5.288, 1.491, 9.421], [5.028, 5.094, 1.406], [5.286, 1.864, 6.977], [4.422, 8.291, 3.76], [0.877, 6.992, 8.929], [4.801, 8.356, 1.329], [9.183, 6.132, 10.089], [9.91, 0.684, 3.664], [4.907, 5.596, 8.284], [6.782, 3.818, 4.697], [8.139, 3.295, 4.482], [3.307, 7.486, 3.537], [8.799, 9.959, 6.632], [7.535, 7.652, 2.175], [3.298, 2.653, 4.957], [5.08, 8.526, 9.282], [2.945, 7.563, 10.169], [6.238, 5.505, 8.479], [6.774, 8.804, 2.847], [2.808, 7.383, 2.222]], "H": [[3.122, 4.075, 9.803], [8.449, 2.636, 5.286], [2.632, 8.612, 5.649], [7.277, 5.821, 4.217], [4.427, 0.973, 4.242], [7.388, 0.749, 4.604], [8.248, 8.507, 9.015], [9.805, 8.967, 9.75], [6.576, 7.614, 6.665], [8.508, 5.296, 9.947], [10.226, 1.706, 3.849], [9.725, 1.856, 7.14], [9.278, 5.273, 2.806], [8.147, 2.701, 3.568], [6.524, 9.168, 0.279], [7.561, 6.763, 2.796], [8.272, 2.793, 8.23], [9.322, 9.989, 5.693], [2.439, 9.912, 2.275], [9.683, 2.925, 2.507], [3.745, 1.009, 1.065], [8.519, 6.988, 10.278], [5.001, 5.861, 0.64], [7.193, 5.394, 5.894], [8.603, 4.511, 1.407], [9.283, 7.865, 5.613], [8.879, 4.084, 4.403], [7.069, 7.358, 1.242], [5.415, 0.726, 2.137], [5.675, 0.704, 10.067], [9.557, 7.142, 3.202], [8.716, 6.287, 5.266], [9.802, 3.46, 9.852], [0.521, 9.087, 3.555], [4.446, 2.532, 7.112], [4.905, 3.008, 1.669], [2.719, 3.024, 2.256], [0.947, 2.858, 9.204], [3.199, 6.415, 7.416], [9.39, 1.426, 9.098], [5.687, 8.866, 8.452], [3.572, 9.424, 6.86], [5.209, 6.43, 4.043], [4.336, 4.677, 8.354], [4.296, 5.349, 2.171], [6.992, 8.764, 3.922], [2.122, 1.181, 2.955], [0.865, 4.5, 9.804], [2.242, 4.564, 1.619], [6.016, 5.121, 1.874], [5.486, 9.511, 5.182], [9.161, 0.343, 4.35], [6.881, 6.362, 8.3], [3.21, 8.631, 8.371], [8.559, 7.95, 1.949], [0.703, 3.863, 2.993]], "Si": [[8.221, 0.561, 9.433], [0.789, 1.028, 0.94], [6.08, 3.115, 10.001], [1.255, 7.539, 7.242], [5.189, 7.318, 6.243], [7.533, 1.915, 0.929], [3.557, 1.584, 10.056], [9.063, 0.524, 1.921], [1.837, 0.215, 9.437], [0.988, 9.868, 7.417]]}}, "structure_relaxed_by_dft": {"cubic_cell_side_angstrom": 10.36, "positions_angstrom": {"C": [[2.779, 5.416, 4.97], [5.278, 8.566, 2.623], [4.366, 3.576, 4.944], [4.133, 4.926, 5.026], [9.53, 4.903, 1.829], [9.039, 4.554, 7.447], [0.682, 10.286, 3.524], [5.803, 1.221, 8.09], [9.019, 9.249, 9.117], [4.763, 3.73, 0.836], [4.148, 6.791, 7.798], [1.739, 0.301, 2.623], [3.357, 3.422, 0.255], [1.553, 7.143, 10.107], [0.035, 3.662, 2.155], [0.008, 2.542, 6.625], [5.715, 3.009, 4.925], [1.773, 4.472, 5.48], [7.294, 10.153, 2.392], [1.134, 6.699, 3.589], [2.421, 6.63, 4.35], [10.035, 5.947, 0.888], [9.931, 6.393, 8.826], [3.514, 7.825, 1.061], [3.494, 9.382, 5.837], [10.09, 3.904, 6.683], [6.447, 0.742, 1.951], [3.564, 1.269, 4.789], [0.059, 6.255, 6.426], [7.534, 0.236, 6.732], [0.903, 3.006, 1.056], [0.851, 6.685, 0.979], [9.572, 6.799, 5.287], [5.967, 1.818, 5.756], [8.042, 3.836, 8.142], [9.559, 9.511, 7.738], [5.273, 5.872, 4.974], [10.23, 6.91, 3.982], [6.653, 5.261, 4.806], [5.558, 8.715, 0.124], [1.638, 0.691, 6.146], [7.018, 0.538, 8.006], [2.841, 0.331, 5.497], [2.324, 3.518, 1.358], [1.534, 6.877, 2.195], [6.987, 0.876, 5.603], [1.201, 2.079, 6.055], [0.609, 4.876, 6.11], [4.715, 8.784, 5.139], [2.061, 3.058, 5.462], [3.782, 7.901, 8.887], [9.531, 5.897, 7.598], [0.477, 3.415, 10.005], [6.844, 4.22, 8.725], [5.275, 1.505, 9.428], [5.022, 5.092, 1.457], [5.276, 1.841, 6.977], [4.427, 8.311, 3.748], [0.865, 6.976, 8.894], [4.805, 8.364, 1.304], [9.174, 6.089, 10.055], [9.977, 0.877, 3.758], [4.889, 5.589, 8.278], [6.767, 3.796, 4.624], [8.133, 3.289, 4.434], [3.308, 7.508, 3.527], [8.803, 9.908, 6.667], [7.567, 7.699, 2.11], [3.297, 2.635, 4.954], [5.071, 8.547, 9.247], [2.909, 7.633, 10.143], [6.224, 5.5, 8.472], [6.785, 8.801, 2.846], [2.807, 7.41, 2.201]], "H": [[3.098, 4.117, 9.808], [8.423, 2.595, 5.222], [2.729, 8.602, 5.84], [7.201, 5.801, 4.029], [4.463, 0.951, 4.278], [7.404, 0.708, 4.619], [8.227, 8.494, 9.063], [9.792, 8.923, 9.814], [6.623, 7.566, 6.661], [8.571, 5.198, 9.908], [10.348, 1.901, 3.813], [9.692, 1.836, 7.092], [9.26, 5.31, 2.806], [8.165, 2.727, 3.496], [6.529, 9.18, 0.231], [7.648, 6.794, 2.709], [8.262, 2.775, 8.203], [9.309, 9.901, 5.709], [2.461, 9.881, 2.397], [9.644, 2.969, 2.505], [3.721, 1.044, 1.071], [8.445, 6.897, 10.225], [5.034, 5.88, 0.705], [7.244, 5.404, 5.725], [8.588, 4.531, 1.407], [9.078, 7.738, 5.574], [8.876, 4.082, 4.392], [7.075, 7.408, 1.186], [5.365, 0.601, 1.996], [5.629, 0.713, 10.091], [9.566, 7.196, 3.18], [8.748, 6.099, 5.158], [9.753, 3.365, 9.89], [0.56, 9.242, 3.815], [4.417, 2.491, 7.105], [4.89, 2.994, 1.652], [2.717, 3.022, 2.259], [0.911, 2.768, 9.237], [3.197, 6.417, 7.377], [9.353, 1.431, 8.974], [5.68, 8.883, 8.411], [3.787, 9.525, 6.887], [5.095, 6.419, 4.047], [4.313, 4.667, 8.361], [4.27, 5.342, 2.21], [7.0, 8.692, 3.922], [2.275, 1.202, 2.958], [0.8, 4.435, 9.781], [2.213, 4.573, 1.648], [6.0, 5.087, 1.955], [5.548, 9.492, 5.15], [9.329, 0.694, 4.6], [6.856, 6.371, 8.313], [3.217, 8.626, 8.292], [8.574, 8.044, 1.854], [0.677, 3.887, 3.016]], "Si": [[8.235, 0.558, 9.423], [0.8, 0.973, 1.03], [6.075, 3.122, 10.013], [1.2, 7.56, 7.213], [5.224, 7.291, 6.236], [7.525, 1.855, 0.917], [3.521, 1.605, 10.053], [9.057, 0.625, 2.087], [1.916, 0.045, 9.601], [1.014, 9.913, 7.517]]}}, "run_times": ["melt and quenches on learned NEPs in LAMMPS, and an anneal on PET-MAD-S 1.6, 6 runs (139 to 141 atoms): 4,783 to 10,554 s each on 4 vCPUs (AMD EPYC, Intel Xeon).", "r²SCAN+rVV10 relaxation in VASP, 6 runs (139 to 141 atoms): 584 to 1,939 s each on 16 vCPUs (AMD EPYC, Intel Xeon).", "r²SCAN response to a field in VASP (140 atoms): 2,443 s on 16 vCPUs (AMD EPYC).", "r²SCAN+rVV10 force constants in VASP (140 atoms): 961 s on 16 vCPUs (AMD EPYC).", "r²SCAN+rVV10 elastic constants in VASP, 6 runs (139 to 141 atoms): 720 to 1,662 s each on 16 vCPUs (AMD EPYC, Intel Xeon).", "HSE06 levels in VASP, 4 runs (139 to 140 atoms): 95 to 707 s each on 16 vCPUs (AMD EPYC, Intel Xeon).", "r²SCAN optical spectrum in VASP, 4 runs (139 to 140 atoms): 504 to 3,592 s each on 16 vCPUs (AMD EPYC).", "r²SCAN response to a field in VASP, with no result, 3 runs: 52 to 112 s each on 16 vCPUs (AMD EPYC)."]}